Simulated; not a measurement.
{"series": "Capture at the levels of Os_Sn in rutile SnO₂", "what_changes": "the charge", "about": "These values are gathered from the members' own records, and the series may have further members that aren't given here. A pair of members is compared in the methods that have both. The methods disagree on it if two put it in opposite orders, each by more than any stated margin, and it's otherwise too close to tell if one is within that margin. Signs are counted likewise. A percentage is null where the mean size is within the margin. Agreement between methods doesn't show that they're right.", "quantities": [{"quantity": "the level above the valence band, in eV", "methods_and_checks": ["DFT, in supercells of 120 to 224 sites, with the screened hybrid HSE06, r²SCAN with 1/ε∞ of exact exchange (DD-r²SCAN), the middle-range hybrid HISS and plain r²SCAN. Each has its own band edges and its own curves, along the line between the two charges' minima. A small v is a vacancy. HSE06's levels passed their lab check, missing 55 measured ones, mostly in Si, Ge and GaN, by 0.13 eV on average (10% of the gap), while HISS's and r²SCAN's failed it. HSE06's differences within a host missed by 0.14 eV, nearly their own mean size, its only three in oxides were about 0.4 eV too shallow, and no gate oxide or silicon nitride was checked."], "members": [{"member": "(+3/+2)", "note": "Its own record has further notes. It's outside the gap in r²SCAN.", "DD-r²SCAN": 0.57, "HISS": 0.39, "r²SCAN": -0.4}, {"member": "(+1/0)", "HSE06": 2.15, "DD-r²SCAN": 2.69, "HISS": 2.63, "r²SCAN": 1.45}]}, {"quantity": "the mean of the two charges' relaxation energies, in eV", "methods_and_checks": ["DFT, in supercells of 120 to 224 sites, with the screened hybrid HSE06, r²SCAN with 1/ε∞ of exact exchange (DD-r²SCAN), the middle-range hybrid HISS and plain r²SCAN. Each has its own band edges and its own curves, along the line between the two charges' minima. A small v is a vacancy. These missed their lab check: 20 in HSE06, mostly in GaN, were too large by 0.17 eV on average (53% of their mean), as an offset and not a factor, though changes within a host were good to 28%."], "members": [{"member": "(+3/+2)", "note": "Its own record has further notes.", "HSE06": 0.74, "DD-r²SCAN": 0.79, "HISS": 0.84, "r²SCAN": 0.61}, {"member": "(+1/0)", "HSE06": 0.69, "DD-r²SCAN": 0.73, "HISS": 0.77, "r²SCAN": 0.63}], "agreement": {"margin": 0.03, "all methods": {"on_each_member's_sign": {"disagree": 0}, "on_each_pair's_order": {"agree": 0, "disagree": 0}}, "DD-r²SCAN against HSE06": {"on_each_member's_sign": {"disagree": 0}, "on_each_pair's_order": {"disagree": 0}, "mean_difference": 0.045, "mean_absolute_difference_as_percent_of_the_mean_size": 6.3, "mean_absolute_difference_in_changes_between_members_as_percent_of_their_mean_size": 20.0}, "HISS against HSE06": {"on_each_member's_sign": {"disagree": 0}, "on_each_pair's_order": {"disagree": 0}, "mean_difference": 0.09, "mean_absolute_difference_as_percent_of_the_mean_size": 12.6, "mean_absolute_difference_in_changes_between_members_as_percent_of_their_mean_size": 40.0}, "r²SCAN against HSE06": {"on_each_member's_sign": {"disagree": 0}, "on_each_pair's_order": {"agree": 0, "disagree": 0}, "mean_difference": -0.095, "mean_absolute_difference_as_percent_of_the_mean_size": 13.3, "mean_absolute_difference_in_changes_between_members_as_percent_of_their_mean_size": 140.0}}}, {"quantity": "the classical barrier to capturing an electron, in eV, where the level is in the gap and the curves give one under 2.5", "methods_and_checks": ["DFT, in supercells of 120 to 224 sites, with the screened hybrid HSE06, r²SCAN with 1/ε∞ of exact exchange (DD-r²SCAN), the middle-range hybrid HISS and plain r²SCAN. Each has its own band edges and its own curves, along the line between the two charges' minima. A small v is a vacancy. These missed their lab check: half of 16 in HSE06 were 0.12 to 2.3 eV where the measured activation energy is under 0.09, so a high one doesn't show that the real capture is slow."], "members": [{"member": "(+3/+2)", "note": "Its own record has further notes."}, {"member": "(+1/0)", "HSE06": 0.0, "r²SCAN": 0.04}]}, {"quantity": "the classical barrier to capturing a hole, in eV, where the level is in the gap and the curves give one under 2.5", "methods_and_checks": ["DFT, in supercells of 120 to 224 sites, with the screened hybrid HSE06, r²SCAN with 1/ε∞ of exact exchange (DD-r²SCAN), the middle-range hybrid HISS and plain r²SCAN. Each has its own band edges and its own curves, along the line between the two charges' minima. A small v is a vacancy. These missed their lab check: half of 16 in HSE06 were 0.12 to 2.3 eV where the measured activation energy is under 0.09, so a high one doesn't show that the real capture is slow."], "members": [{"member": "(+3/+2)", "note": "Its own record has further notes.", "DD-r²SCAN": 0.01, "HISS": 0.06}, {"member": "(+1/0)"}]}]}